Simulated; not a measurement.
{"formula": "Sr2Au4SnSb3", "space_group": "P-4m2", "property": "Mössbauer parameters", "of": {"nucleus": "197Au"}, "method": {"name": "r²SCAN+rVV10", "program": "dft", "known_error": "Those of linear gold(I) were 11 to 38% too small, and those of square-planar gold(III) up to 1.9 mm/s off, most of all where the measured one is near zero."}, "notes": ["Spin–orbit coupling is left out, which can move the gradients at and beside Au, Sn and Sb. In our tests it moved some heavy elements' by next to nothing, and Bi's in Bi₂Se₃ by over half.", "The line was fitted to shifts from −1.47 to +2.45 mm/s, so one outside that range may be further off."], "values": {"sites": {"Au1": {"isomer_shift_mm_per_s": null, "quadrupole_splitting_mm_per_s": -0.91, "Vzz_1e21_V_per_m2": -8.61, "asymmetry": 0, "Vzz_axis": "along c"}, "Au2": {"isomer_shift_mm_per_s": null, "quadrupole_splitting_mm_per_s": -0.87, "Vzz_1e21_V_per_m2": -8.18, "asymmetry": 0, "Vzz_axis": "along c"}, "Au3": {"isomer_shift_mm_per_s": null, "quadrupole_splitting_mm_per_s": -1.11, "Vzz_1e21_V_per_m2": -10.4, "asymmetry": 0.14, "Vzz_axis": "along c (towards a neighbouring Sb)"}}}, "structure": {"cell": {"a": 4.705, "c": 11.394}, "sites": [["Sr", "2g", 0, 0.5, 0.2361], ["Au", "1a", 0, 0, 0], ["Au", "1b", 0.5, 0.5, 0], ["Au", "2g", 0, 0.5, 0.6366], ["Sn", "1c", 0.5, 0.5, 0.5], ["Sb", "1d", 0, 0, 0.5], ["Sb", "2g", 0, 0.5, 0.8689]], "relaxed_in": "r²SCAN+rVV10", "starting_structure": "a calculated one from the Alexandria database"}, "ground_state": {"method": "r²SCAN+rVV10", "program": "dft", "energy_above_hull_meV_per_atom": 58, "magnetic_order": "none"}, "notes_on_the_results": {"notes": ["The parameters are for atoms at rest. Velocities are for the γ ray of 77.3 keV. The splitting has the sign of eQVzz, for the ground level's tabulated quadrupole moment Q of +547 mb (Stone, IAEA, INDC(NDS)-0833, 2021). A site's number counts its element's sites in the structure's order.", "At Au1 the isomer shift comes out as +1.30 mm/s.", "At Au2 the isomer shift comes out as +1.36 mm/s.", "At Au3 the isomer shift comes out as +2.64 mm/s.", "By Löwdin's projections in the DFT code, Au1's d orbitals hold 9.71 electrons, and dxy + dx²−y² − (dxz + dyz)/2 − dz² is +0.02, with z along the axis of Vzz; Au2's d orbitals hold 9.71 electrons, and dxy + dx²−y² − (dxz + dyz)/2 − dz² is +0.02, with z along the axis of Vzz; Au3's d orbitals hold 9.64 electrons, and dxy + dx²−y² − (dxz + dyz)/2 − dz² is +0.01, with z along the axis of Vzz. These counts move charge from anions to cations, so they compare only between sites with like neighbours, and to about 0.03 electron. A positive imbalance makes Vzz more positive, but uneven p orbitals, which aren't counted, often outweigh it.", "The isomer shift is against a source in Pt, from the density at the nucleus by a straight line that is fitted to the measured shifts of 12 sites. It misses those by nearly a fifth of their range, so the shift isn't given as a value."]}, "run_times": {"this_property": ["r²SCAN+rVV10 single point with electric field gradients (10 atoms, 1,568 k-points): 5.0 min on 4 vCPUs (Intel Xeon).", "r²SCAN+rVV10 single point with electric field gradients on a coarser k-mesh as a check (10 atoms, 726 k-points): 42 s on 4 vCPUs (Intel Xeon).", "r²SCAN+rVV10 single point (10 atoms, 384 k-points): 51 s on 4 vCPUs (AMD EPYC).", "Together these used 26 vCPU-minutes."]}}